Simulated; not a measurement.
{"formula": "Ba2RuO5", "space_group": "I4mm", "property": "dielectric response", "method": {"name": "r²SCAN perturbation theory, at 0 K", "program": "dft", "known_error": "In our tests against measurements, in r²SCAN, electronic permittivities under 5, in transition metals' compounds, were typically 10% off (4 crystals), and static ones under 20 were 4% off (85, mostly measured at room temperature)."}, "notes": ["In our tests on crystals that have gaps under 1.5 eV and no Pb or Bi, the electronic permittivity was up to 40% off.", "The indices and the reflectance, at normal incidence, hold well below the gap and above the vibrations, and the polarisability is by Clausius and Mossotti's relation. A single permittivity is a mean over directions, and the single index and the reflectance follow from the mean electronic permittivity. The principal indices are listed lowest first, and the birefringence is their spread.", "Tensors have x along a and y in the plane of a and b, and a Born tensor is that of the atom at its site's listed position, with a row for each direction of the field. An element's sites are numbered in the structure's order.", "The listed frequencies are harmonic, at Γ and transverse, with each degenerate set given once. Stability away from Γ wasn't calculated.", "The static permittivity is for a cell that keeps its shape, so it leaves out any part from a piezoelectric strain."], "caution": "Some of these results are doubtful; see the notes after them.", "values": {"static_permittivity": 11.1, "electronic_permittivity": 4.29, "ionic_permittivity": 6.83, "refractive_index": 2.07, "principal_refractive_indices": [2.012, 2.099, 2.099], "birefringence": 0.087, "reflectance_below_the_gap": 0.121, "electronic_polarisability_Å3_per_formula_unit": 17.4, "static_permittivity_tensor": [[10.2, 0, 0], [0, 10.2, 0], [0, 0, 12.9]], "electronic_permittivity_tensor": [[4.4, 0, 0], [0, 4.4, 0], [0, 0, 4.05]], "born_charges_e": [{"site": "Ba", "mean": 2.68, "tensor": [[2.61, 0, 0], [0, 2.62, 0], [0, 0, 2.82]]}, {"site": "Ru", "mean": 2.0, "tensor": [[2.37, 0, 0], [0, 2.37, 0], [0, 0, 1.26]]}, {"site": "O1", "mean": -1.04, "tensor": [[-0.59, 0, 0], [0, -0.59, 0], [0, 0, -1.94]]}, {"site": "O2", "mean": -1.58, "tensor": [[-1.75, -0.41, -0.42], [-0.41, -1.75, -0.42], [-0.3, -0.3, -1.24]]}], "infrared_active_frequencies_cm-1": [93, 107, 115, 139, 299, 334, 413, 648, 694, 930], "permittivity_that_each_adds": [0.15, 2.76, 0.66, 2.54, 0.02, 0.11, 0.12, 0.38, 0.05, 0.03], "other_optical_frequencies_cm-1": [126, 142, 170, 421, 624], "highest_polar_longitudinal_frequency_cm-1": 941}, "structure": {"cell": {"a": 6.156, "c": 7.36}, "sites": [["Ba", "4b", 0, 0.5, 0], ["Ru", "2a", 0, 0, 0.2005], ["O", "2a", 0, 0, 0.9704], ["O", "8c", 0.2062, 0.2062, 0.2802]], "relaxed_in": "r²SCAN", "starting_structure": "a calculated one from the Alexandria database"}, "ground_state": {"method": "r²SCAN", "program": "dft", "energy_above_hull_meV_per_atom": 106, "magnetic_order": "none"}, "notes_on_the_results": {"notes": ["The k-mesh may be coarse for the vibrations. It wasn't refined further, since a small error in their forces would change the static permittivity by under 4%.", "The least direct gap is only 0.84 eV in r²SCAN, whose gaps are usually too narrow, so the electronic permittivity and the figures that grow with it may be too large. In our tests r²SCAN's ε∞ was 7% above measurement in GaAs, but 29% in Cu₂O, whose band edge has d states.", "Of the 6.83 that the ions add to the mean permittivity, 2.76 comes from the vibration at 107 cm⁻¹ (kinetic energy 40% Ba, 37% Ru and 24% O), 2.54 from that at 139 cm⁻¹ (45% O, 31% Ba and 24% Ru) and 0.66 from that at 115 cm⁻¹ (80% O and 13% Ba). The lowest vibration that adds 0.1 or more is at 93 cm⁻¹ (96% Ba), and adds 0.15. The polar vibrations' mean frequency, weighted by what each adds and taken over inverse squares, is 124 cm⁻¹.", "The lowest optical vibration's kinetic energy is 96% Ba, and the highest one's 87% O and 13% Ru.", "The remaining notes are on the crystal's structure and ground state.", "Another structure of this formula, one from OQMD in space group P4/mmm, lies 34 meV per atom below the crystal.", "At its size, the gap in r²SCAN is typically 20 to 40% too narrow, by our tests, and can be under half the real one."]}, "run_times": {"this_property": ["r²SCAN DFPT Γ-point phonons, permittivity and Born charges with their ground state (8 atoms, 192 k-points, further k-points of its own for the field's response): 96 s on 4 vCPUs (Intel Xeon 6975P-C)."]}}